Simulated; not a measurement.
{"title": "A matched pair for the selective deposition of Ru: RuO₄, with MeSH as the inhibitor, on TiN(100) and on SiO₂", "precursor": "RuO₄ [ruthenium tetroxide]", "inhibitor": "MeSH [methanethiol]", "co-reactant": "H₂ [hydrogen]", "series": ["Selective deposition: each precursor, after MeSH [methanethiol], on two surfaces. The first is bare TiN(100), and the second is amorphous SiO₂ with 4.1 OH per nm²", "Selective deposition: RuO₄ [ruthenium tetroxide], after each inhibitor, on two surfaces. The first is bare TiN(100), and the second is amorphous SiO₂ with 4.1 OH per nm²"], "method": "Plane-wave PAW DFT, on periodic slabs. Learned potentials quenched any glass and proposed the poses and paths, and r²SCAN+rVV10 refined the lowest, so it gives the structures, bond lengths and charges. The other functionals' energies are single points on those structures, with hybrids only where the slab has a gap. A lower pose or path may exist, and only a few sorts of first reaction were searched. On a layer those were up to three sorts at what is left of the surface, and one attack on the inhibitor.", "known_errors": "Such calculations failed our test of whether they predict a measured selectivity. A kinetic rule, which we fixed beforehand, turned their energies into a call of growth on one surface, on the other, or with no selectivity. It was right for 22 of 50 published cases (44%), where always saying “no selectivity” is right for 25. Of the 25 selective cases it got 6 and had 3 backwards, and it called 9 of the other 25 selective. Where all the functionals agreed it was right for 19 of 38. On 24 further cases it got 11, as does that same guess. This tests the slabs, the energies and that rule together, and says nothing of any one energy's accuracy. The simpler comparisons of rates that are given here weren't tested themselves, and neither they nor the methods' agreement should be read as a forecast of whether or where a film grows. Each surface is one small, ideal patch, which is taken to stay as it is. A rate is that of the most reactive site that was found, however scarce, so a face with few such sites can seem as reactive as one with many. Steps, grain boundaries, dirt, later reactions, the precursor's decomposition in the gas and the growth of nuclei are left out, so a ratio of first steps' rates isn't a film's selectivity. This method's transition states missed our check against measurements: r²SCAN+rVV10 put 18 of 19, mostly of small molecules on silicon and metals, lower against the gas than experiments do, and was off by 0.38 eV on average (76% of their mean size, or 3.7 decades in a rate at 250 °C), and rev-vdW-DF2 by 0.30 eV (59%). A second check judged r²SCAN+rVV10's mean errors by pass marks that we fixed beforehand. Its measurements are mostly of small molecules, and its desorptions mostly of weakly bound ones, near 200 K. The 55 free-energy barriers to desorption from metals were 22% off, mostly too high, which passes, but is no better than guessing one value for all (rev-vdW-DF2 was 30% off, mostly too low, and misses). Without Au and Ag r²SCAN+rVV10's error is 32%, which would miss. The 31 on bare oxides and graphite were 18% off, which passes (rev-vdW-DF2 was 29% off, and misses). The 20 prefactors of desorption were 1.5 decades off, mostly too high, which only just passes, but is no better than guessing one value for all. The 16 free-energy barriers to a first reaction on metals were 26% off, mostly too low, which misses (rev-vdW-DF2 was 26% off, mostly too low, and misses). The 14 free-energy barriers to a layer's decomposition on metals were 51% off, mostly too high, which misses, and is no better than guessing one value for all (rev-vdW-DF2 was 50% off, and misses). The worst was four times too high, in a perfect layer that left its fragments no free site, and 3 more layers gave no value. The 10 chances that a precursor reacts at a collision were 4.2 decades off, too high in 8, which misses, and is no better than guessing one value for all (rev-vdW-DF2 was 4.0 decades off, too high in 8, and misses). About half of those references are our estimates from the dose that saturates a face, whereas the calculation is for its best site. The 12 chances that H₂ or CH₄ reacts at a collision with a metal were 1.6 decades off, too high in 12, which passes (rev-vdW-DF2 was 1.0 decades off, too high in 10, and passes). The 43 full layers' densities were 27% off, which misses. On metals the outcome was right for 42 of 43 molecules that react on heating, and 18 of 27 that leave whole, which misses. Another 5 of its slowest cases hadn't ended. No rate was checked for a precursor of Mo, Ru or Hf, on a native oxide, or for any precursor on a layer. The SiO₂ slab isn't in its lowest form. The values here count from the slab as it was prepared, unless they say otherwise.", "definitions": "Energies are electronic ones, in eV, with no zero-point term. A binding energy, a top and a reaction energy count from the surface and the molecule apart, and are negative where they lie lower. A reaction's top is its highest saddle, or what stands in for one, and its products may lie higher still. Its barrier is that top above the whole molecule's bound state, as it's given. No barrier was searched between that state and the gas or a path's start, so the desorption barrier is taken as the binding's size. A reaction's values are those of the site where its path was followed, and its product may lie lower at another. A table of the fastest reaction's rates takes each method's own fastest at each temperature. But on a layer each reaction's way in from the gas was followed too, and gives the top where it's the harder step. A layer's loss counts from the intact layer, with any co-reactant apart. It's that of one of the better-held molecules, so a weaker one may go sooner, and the last ones later. A method that has no value for it is given r²SCAN+rVV10's in the fates. Those and the uptakes are a freshly dosed layer's, before any co-reactant. A star marks what is bound to the surface, and ·H a molecule or ligand that has taken up a hydrogen.", "rates": {"about": "Rates are by transition-state theory, from each named method's energies on r²SCAN+rVV10's structures, with a value for each temperature. The spread is the range of the methods' logarithms. rev-vdW-DF2 and optB88-vdW are close kin, so their agreement shows little. Gases are ideal, with their translation, rigid rotation, symmetry number and spin. Calculated vibrations are r²SCAN+rVV10's harmonic ones, of the whole molecule and of the surface's light atoms that it engages. A small imaginary one counts as real, and any under 50 cm⁻¹ is raised to that. Vibrations from the clean face are r²SCAN+rVV10's harmonic ones for the same sort of state without the inhibitor, so they leave out any entropy that crowding takes. Estimated vibrations come from a rule of ours, which turns a gas's rigid motions into soft vibrations and is fitted to calculated ones, so their prefactors are only typical ones. On 919 calculated states, most of them outside that fit, it misses the free energy's thermal part by 12% on average (about 13-fold in a rate at 280 °C), and by far more with bulky ligands, so it's shifted to match a like calculated state where there is one. Every site is taken to cover 0.2 nm², to match the calculated one, to ignore its neighbours and to trap each molecule that strikes it while it's empty. Desorption follows from that by detailed balance. “At once” marks a constant over kT/h, about 10¹³ s⁻¹, where this theory fails and no spread is given. A reaction's rate is how fast an unreacted site is converted for good, if that were its only reaction. A product can fall back until its by-product leaves, or until a further step uses it up, which is assumed to take a second. Only the time that a site spends unreacted is counted, so a rate can exceed that step's. A reaction with no barrier, whose product lies below the bound molecule, is taken straight from the gas, with no wait as that molecule, so its rate is an upper limit. A layer's group that leaves as a molecule counts as lost only once it's in the gas. An H atom that splits off an arriving molecule on a metal is assumed not to return. The rate includes the wait for a molecule, so it can't exceed the collisions, and methods that all reach that limit may still differ on the barrier. Tunnelling, other conformers and a weakly bound molecule's free gliding are left out, so the spread isn't the whole error. These are single steps on an ideal face, and not rates of growth.", "celsius": [150, 250, 350], "pressures_Pa": {"precursor": 10, "inhibitor": 100, "co-reactant": 100}}, "surfaces": {"TiN(100)": {"is": "bare TiN(100)", "work_function_eV": {"r²SCAN+rVV10": 2.79}}, "SiO₂": {"is": "amorphous SiO₂ with 4.1 OH per nm²", "note": "This is one patch of 1.5 nm² of one glass, whose sites differ from each other and from other patches'. It has strained small rings, and hollows about 5 Å deep.", "slab's_band_edges_from_the_vacuum_eV": {"r²SCAN+rVV10": {"highest_filled": -8.15, "lowest_empty": -1.93}, "HSE06-D3(BJ)": {"highest_filled": -9.09, "lowest_empty": -1.75}}}}, "precursor_on_the_clean_surfaces": {"TiN(100)": {"cell": "1.16 nm², 104 atoms before the gas, 3×3 k-points and 540 eV", "doubts": ["Some of these results are doubtful; see the notes after them."], "whole_molecule": {"held_by": "4 bonds between its O and the face's Ti and 1 bond between its Ru and the face's N", "shortest_distances_Å": {"its O to the face's Ti": 1.73, "its Ru to the face's N": 1.98}, "its_most_stretched_bond": "Ru–O, by 22%", "bader_charge_of_the_bound_molecule_e": -2.63, "binding_energy_eV": {"r²SCAN+rVV10": -8.75, "rev-vdW-DF2": -7.29, "optB88-vdW": -7.72, "spread": "1.46 eV (17%)"}, "vibrations": "calculated", "desorption": {"log10_prefactor_per_second_at_250_C": 17.5, "log10_rate_constant_per_second": {"r²SCAN+rVV10": [-85.8, -66.1, -52.7], "rev-vdW-DF2": [-68.4, -51.9, -40.8], "optB88-vdW": [-73.5, -56.1, -44.3], "spread": [17.4, 14.2, 11.9]}}}, "fastest_reaction_by_r²SCAN+rVV10_at_250_C": {"equation": "RuO₄ → RuO₂* + O* + O*, in which further bonds part too", "doubts": ["Some of these results are doubtful; see the notes after them."], "sort": "scission of its Ru–O bond", "lengths_at_its_top_Å": {"Ru–O, parting": 2.93}, "bader_charge_of_the_gas's_atoms_at_its_end_e": -3.13, "vibrations": "calculated", "log10_prefactor_per_second_at_250_C": 12.9, "notes_on_the_results": {"doubts": ["By r²SCAN+rVV10 at 250 °C its product mostly falls back, so its rate rests on the assumed further step, and would be higher if that is quicker.", "One of its bonds parts where no saddle was located, so its saddle is that of another stage.", "Bonds other than its own changed too, and the energies include that."]}}, "notes_on_the_results": {"doubts": ["The bound molecule has a bond far longer than in the gas (Ru–O, by 22%), so it's only loosely called whole."]}}, "SiO₂": {"cell": "1.45 nm², 101 atoms before the gas, 1×1 k-points and 540 eV", "whole_molecule": {"held_by": "no bond or hydrogen bond, going by distances", "shortest_distances_Å": {"its Ru to the face's O": 3.24}, "bader_charge_of_the_bound_molecule_e": -0.02, "binding_energy_eV": {"r²SCAN+rVV10": -0.64, "rev-vdW-DF2": -0.49, "optB88-vdW": -0.7, "HSE06-D3(BJ)": -0.7, "ωB97M-V": -0.62, "spread": "0.21 eV (33%)"}, "vibrations": "calculated", "desorption": {"log10_prefactor_per_second_at_250_C": 15.2, "log10_rate_constant_per_second": {"r²SCAN+rVV10": [8.9, 10.1, 10.9], "rev-vdW-DF2": [10.6, 11.5, 12.1], "optB88-vdW": [8.2, 9.5, 10.4], "HSE06-D3(BJ)": [8.2, 9.6, 10.5], "ωB97M-V": [9.1, 10.3, 11.1], "spread": [2.4, 2.0, 1.7]}}}, "fastest_reaction_by_r²SCAN+rVV10_at_250_C": {"equation": "O–H* + RuO₄ → O–RuO₃(OH)*", "doubts": ["Some of these results are doubtful; see the notes after them."], "sort": "addition of the face's O–H to its oxo ligand", "lengths_at_its_top_Å": {"O–H, parting": 1.39, "H–O, forming": 1.07, "Ru–O, forming": 2.22}, "bader_charge_of_the_gas's_atoms_at_its_end_e": -0.1, "reaction_energy_eV": {"r²SCAN+rVV10": 0.51, "rev-vdW-DF2": 0.62, "optB88-vdW": 0.41, "HSE06-D3(BJ)": 0.64, "ωB97M-V": 0.67, "spread": "0.26 eV (51%)"}, "vibrations": "calculated", "log10_prefactor_per_second_at_250_C": 11.0, "notes_on_the_results": {"doubts": ["By r²SCAN+rVV10 at 250 °C its product mostly falls back, so its rate rests on the assumed further step, and would be higher if that is quicker."]}}}}, "inhibitor_on_the_clean_surfaces": {"TiN(100)": {"cell": "1.16 nm², 104 atoms before the gas, 3×3 k-points and 510 eV", "whole_molecule": {"held_by": "1 bond between its S and the face's Ti", "shortest_distances_Å": {"its S to the face's Ti": 2.66}, "bader_charge_of_the_bound_molecule_e": -0.01, "binding_energy_eV": {"r²SCAN+rVV10": -0.8, "rev-vdW-DF2": -0.72, "optB88-vdW": -0.78, "spread": "0.08 eV (10%)"}, "vibrations": "calculated", "desorption": {"log10_prefactor_per_second_at_250_C": 16.1, "log10_rate_constant_per_second": {"r²SCAN+rVV10": [7.8, 9.4, 10.4], "rev-vdW-DF2": [8.8, 10.2, 11.1], "optB88-vdW": [8.0, 9.6, 10.6], "spread": [1.0, 0.8, 0.7]}}}, "fastest_reaction_by_r²SCAN+rVV10_at_250_C": {"equation": "MeSH → SMe* + H*, by S–H scission, with the H going to the face's N", "doubts": ["Some of these results are doubtful; see the notes after them."], "sort": "scission of its S–H bond at the face's N", "lengths_at_its_top_Å": {"S–H, parting": 1.54, "H–N, forming": 1.44}, "bader_charge_of_the_gas's_atoms_at_its_end_e": -0.24, "vibrations": "calculated and estimated", "log10_prefactor_per_second_at_250_C": 12.5, "notes_on_the_results": {"doubts": ["By r²SCAN+rVV10 at 250 °C its H could return within a second, so its rate holds only if that H is carried off."]}}, "other_reactions": [{"equation": "MeSH → SMe* + H*, by S–H scission, on the face's metal atoms"}, {"equation": "MeSH → CH₃S* + H*, by C–H scission, with the H going to the face's N", "notes_on_the_results": {"doubts": ["At 250 °C its product mostly falls back."]}}]}, "SiO₂": {"cell": "1.45 nm², 101 atoms before the gas, 1×1 k-points and 540 eV", "whole_molecule": {"held_by": "2 hydrogen bonds between its S and the face's H", "shortest_distances_Å": {"its S to the face's H": 2.36}, "bader_charge_of_the_bound_molecule_e": 0.07, "binding_energy_eV": {"r²SCAN+rVV10": -0.67, "rev-vdW-DF2": -0.67, "optB88-vdW": -0.79, "HSE06-D3(BJ)": -0.76, "ωB97M-V": -0.65, "spread": "0.14 eV (21%)"}, "vibrations": "calculated", "desorption": {"log10_prefactor_per_second_at_250_C": 15.5, "log10_rate_constant_per_second": {"r²SCAN+rVV10": [8.9, 10.2, 11.0], "rev-vdW-DF2": [8.9, 10.2, 11.1], "optB88-vdW": [7.5, 9.1, 10.1], "HSE06-D3(BJ)": [7.8, 9.3, 10.3], "ωB97M-V": [9.1, 10.4, 11.2], "spread": [1.6, 1.3, 1.1]}}}, "fastest_reaction_by_r²SCAN+rVV10_at_250_C": {"equation": "OH* + MeSH → SMe* + H₂O", "sort": "condensation of its S–H with the face's O–H group", "lengths_at_its_top_Å": {"S–H, parting": 1.8, "O–H, parting": 1.12, "Si–S, forming": 2.46, "H–O, forming": 1.06}, "reaction_energy_with_the_by_product_in_the_gas_eV": {"r²SCAN+rVV10": 0.76, "rev-vdW-DF2": 0.68, "optB88-vdW": 0.66, "HSE06-D3(BJ)": 0.65, "ωB97M-V": 0.76, "spread": "0.11 eV (14%)"}, "desorption_barrier_of_the_by_product_eV": {"r²SCAN+rVV10": 0.44, "rev-vdW-DF2": 0.37, "optB88-vdW": 0.46, "HSE06-D3(BJ)": 0.38, "ωB97M-V": 0.41, "spread": "0.09 eV (20%)"}, "vibrations": "calculated", "log10_prefactor_per_second_at_250_C": 10.8}, "other_reactions": [{"equation": "MeSH → SMe* + H*, by S–H scission, opening one of the face's Si–O bonds", "notes_on_the_results": {"doubts": ["At 250 °C its product mostly falls back.", "A path with a saddle 0.29 eV lower was passed over, for its poorer product or its other stages."]}}]}}, "inhibitor_layers": {"TiN(100)": {"form": "a layer of CH₃S from MeSH, held by S–Ti bonds (MeSH → CH₃S* + ½ H₂)", "doubts": ["Some of these results are doubtful; see the notes after them."], "molecules_in_the_cell": 11, "molecules_per_nm2": 6.2, "height_Å": 4.0, "bonds_to_the_face": {"S–Ti": {"for_each_molecule": 1.9, "mean_Å": 2.56}}, "share_of_the_face_hidden_from_above": 0.94, "widest_opening_from_above_Å": 0.9, "widest_opening_with_one_missing_Å": 1.4, "energy_of_adding_the_first_eV": {"r²SCAN+rVV10": -1.33, "rev-vdW-DF2": -1.16, "optB88-vdW": -1.25, "spread": "0.17 eV (13%)"}, "loss_by_heat": {"equation": "CH₃S* → CH₃* + S*", "doubts": ["Some of these results are doubtful; see the notes after them."], "vibrations": "calculated and estimated", "log10_rate_of_crossing_its_top_per_molecule_per_second": {"r²SCAN+rVV10": [-4.5, -1.8], "rev-vdW-DF2": [-8.2, -4.3, -1.6], "optB88-vdW": [-7.6, -3.8, -1.2]}, "notes_on_the_results": {"doubts": ["By r²SCAN+rVV10 at 250 °C its product mostly falls back, so its rate of crossing is an upper limit on its decomposing by this path.", "In CH₃S* → CH₃* + S* nothing was followed to the gas. Its products lie where the path ended, which may be far above their lowest places. So the molecule may decompose nearly as fast as it crosses that top."]}}, "loss_by_H₂": {"equation": "CH₃S* + H₂ → MeSH + H*", "doubts": ["Some of these results are doubtful; see the notes after them."], "note": "In r²SCAN+rVV10 its top is crossed far faster than this, and the rate is set by the escape of what leaves.", "reaction_energy_with_the_by_product_adsorbed_eV": {"r²SCAN+rVV10": 0.54, "rev-vdW-DF2": 0.65, "optB88-vdW": 0.6, "spread": "0.11 eV (20%)"}, "reaction_energy_with_the_by_product_in_the_gas_eV": {"r²SCAN+rVV10": 1.5, "rev-vdW-DF2": 1.53, "optB88-vdW": 1.6, "spread": "0.10 eV (7%)"}, "vibrations": "calculated", "log10_rate_per_molecule_per_second": {"r²SCAN+rVV10": [-9.5, -6.2, -3.9], "rev-vdW-DF2": [-9.8, -6.4, -4.2], "optB88-vdW": [-10.6, -7.0, -4.7], "spread": [1.1, 0.8, 0.8]}, "notes_on_the_results": {"doubts": ["The layer is crowded, in that its weakest molecule gains 0.7 eV less than a lone one in r²SCAN+rVV10. Any one molecule's loss can relieve that, so a fast loss may only thin the layer."]}}, "notes_on_the_results": {"doubts": ["The program warned of the cell with 1 molecule (density in vacuum).", "The program warned of the cell with 2 molecules (density in vacuum).", "The program warned of the cell with 4 molecules (density in vacuum).", "The program warned of the cell with 5 molecules (density in vacuum).", "The program warned of the cell with 6 molecules (density in vacuum).", "The program warned of the cell with 7 molecules (density in vacuum).", "The program warned of the cell with 9 molecules (density in vacuum).", "The program warned of the cell with 10 molecules (density in vacuum).", "The program warned of the cell with 11 molecules (density in vacuum).", "The program warned of the cell with 12 molecules (density in vacuum).", "The program warned of the layer with a hole (density in vacuum)."]}}, "SiO₂": {"no_layer": "No layer was built, since by r²SCAN+rVV10 the whole molecule leaves within a second even at 100 °C, and no reaction that was found would leave a lasting product within an hour at 1 kPa and up to 400 °C."}}, "precursor_on_a_full_layer": {"TiN(100)": {"cell": "1.78 nm², with 215 atoms in the slab and its layer, 2×2 k-points and a cutoff of 540 eV", "not_searched": ["No further reaction was searched, since in the learned potential the precursor reacts freely with the face itself."], "whole_molecule": {"held_by": "bonding of its O to the face's Ti", "shortest_distances_Å": {"its O to the face's Ti": 1.75}, "height_of_its_Ru_above_the_undisturbed_layer's_highest_heavy_atom_Å": -0.2, "bader_charge_of_the_bound_molecule_e": -1.25, "binding_energy_eV": {"rev-vdW-DF2": -1.45, "optB88-vdW": -1.79}, "vibrations": "estimated", "desorption": {"log10_prefactor_per_second_at_250_C": 17.8, "log10_rate_constant_per_second": {"rev-vdW-DF2": [0.8, 4.0, 6.2], "optB88-vdW": [-3.2, 0.8, 3.6]}}}, "other_reactions": [{"equation": "RuO₄ → its products* (Ru–O parted)", "doubts": ["Some of these results are doubtful; see the notes after them."], "notes_on_the_results": {"doubts": ["No barrier was found.", "That nothing hinders its way from the gas is the learned potential's finding alone."]}}]}}, "comparison": {"about": "These are calculated steps on ideal slabs, and no forecast of whether or where a film grows, even where the methods agree. A rule that we built on such steps called 22 of 50 published cases of selective deposition rightly (44%), where always saying “no selectivity” gets 25. What follows comes from the same states as the rates above. The precursor's uptake is how often an empty site gains it for at least a second. Where the bound molecule stays that long, every collision is assumed to count, less any that a calculated saddle before that state turns back. Otherwise it's the collisions times the chance of its likeliest reaction that leaves its central atom there. It has a range where a product can fall back or carry that atom off, or where the whole molecule, if it ignored its neighbours, would fill most sites but leaves within a second, as the further step that uses that state up takes a second or no time. Where r²SCAN+rVV10 has a by-product leave within that second, its calculated exit is the further step, and gives no range. By our own criterion the inhibitor stays where a lone molecule takes the layer's form within 100 s at 100 Pa, and then can't return to the gas within a second. A form that loses an H to a metal, or an acidic one to a bare metallic nitride's N or a metal's adsorbed O (whose hop to the metal is assumed), stays instead unless it's over 0.2 eV uphill in free energy, with that H adsorbed or gone as H₂ at 0.1 Pa, and always where we lack the H's energy. The layer is then taken to be complete, unless heat removes one of its molecules, or takes one over the top of a scission on a metal (other than a β hydrogen's), within a second, which may only thin it, and the precursor then has no rate. Nor has it where a form that wouldn't last crosses such a top, or loses one of two fragments other than H, sooner than it returns to the gas. Otherwise, where no form stays the surface is taken to be clean, though a few molecules may still break there, and where only another form does, whose layer wasn't calculated, the precursor has no rate. A layer is full by our own cut-off on what a further molecule gains, and a missing molecule's site is as it was before the inhibitor came. Further bonds, cross-links and reactions of a molecule's leftover ligands are left out, and only a few sorts of loss were searched. A form that has given off a by-product is assumed not to return, though on a hydroxylated oxide it might, by taking a neighbouring OH's proton.", "the_inhibitor's_fate": {"TiN(100)": {"r²SCAN+rVV10": ["stays", "stays", "stays"], "rev-vdW-DF2": ["stays", "stays but may not fill its layer", "stays but may not fill its layer"], "optB88-vdW": ["stays", "stays", "stays"]}, "SiO₂": {"r²SCAN+rVV10": ["reacts too slowly to stay", "reacts too slowly to stay", "reacts too slowly to stay"], "rev-vdW-DF2": ["reacts too slowly to stay", "reacts too slowly to stay", "reacts too slowly to stay"], "optB88-vdW": ["reacts too slowly to stay", "reacts too slowly to stay", "reacts too slowly to stay"], "HSE06-D3(BJ)": ["reacts too slowly to stay", "reacts too slowly to stay", "reacts too slowly to stay"], "ωB97M-V": ["reacts too slowly to stay", "reacts too slowly to stay", "reacts too slowly to stay"]}}, "log10_of_the_precursor's_uptake_on_TiN(100)_over_that_on_SiO₂": {"without the inhibitor": {"r²SCAN+rVV10": ["11.3 to 23.4", "10.0 to 22.0", "9.1 to 21.1"], "rev-vdW-DF2": ["12.2 to 24.7", "10.7 to 23.1", "9.6 to 21.9"], "optB88-vdW": ["10.1 to 22.2", "9.0 to 21.1", "8.2 to 20.3"], "spread": [2.5, 2.0, 1.6]}}, "at_250_C": {"the inhibitor": "By r²SCAN+rVV10, on TiN(100) the inhibitor stays, and on SiO₂ it reacts too slowly to stay. On TiN(100) the layer's form lasts only if the H that it loses is carried off.", "without the inhibitor": "By r²SCAN+rVV10, on TiN(100) the precursor binds by 8.8 eV and stays, and is assumed to be taken up at every collision, which is an upper limit, as any barrier on its way in is left out. On TiN(100) its bound state already has a bond far longer than in the gas, and so is partly reacted. On SiO₂ the precursor is taken up by reacting (O–H* + RuO₄ → O–RuO₃(OH)*), at under 10^-10 s⁻¹, or at about 10^-6 s⁻¹ if that product, which can fall back, is used up at once. Its calculated uptake is at least tenfold faster on TiN(100) by all 3 methods."}}, "run_times": {"about": "Measured hours of all the calculations that this pair draws on, most of which other records share. A card is a GPU.", "programs": ["dft", "dft", "PET-MAD-S 1.6.0", "dft-python", "simple-dftd3 1.7"], "r²SCAN+rVV10": {"core_hours": 1345.9}, "rev-vdW-DF2": {"core_hours": 191.47}, "optB88-vdW": {"core_hours": 184.88}, "HSE06-D3(BJ)": {"core_hours": 0.85, "card_hours": 0.06}, "ωB97M-V": {"core_hours": 2.2, "card_hours": 0.13}, "searches, and other runs": {"core_hours": 592.35, "card_hours": 0.18}}}